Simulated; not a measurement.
{"formula": "MnPt5Zn2", "space_group": "I4/mmm", "property": "electric field gradients and quadrupole couplings", "method": {"name": "r²SCAN", "program": "dft", "known_error": "These runs use the DFT code's usual PAW data, as the ground state did."}, "notes": ["The gradients are for atoms at rest. Vzz is the tensor's principal value of largest size. A coupling is the size of eQVzz/h, for the isotope's tabulated quadrupole moment Q (Stone, IAEA, INDC(NDS)-0833, 2021). A site's number counts its element's sites in the structure's order.", "Spin–orbit coupling is left out, which can move the gradients at and beside Pt. In our tests it moved some heavy elements' by next to nothing, and Bi's in Bi₂Se₃ by over half.", "The gradients are those of the magnetic state, whose order, uneven filling of the orbitals or slight distortion can give a site a gradient or an asymmetry that the structure's symmetry forbids. Where it makes a site's atoms differ, the largest is given. An NQR line leaves out the hyperfine field of that order, which would split it.", "The remaining notes are on the crystal's structure and ground state.", "r²SCAN can give a metal moments that are too large, or that the real one lacks, and can choose the wrong order."], "caution": "Some of these results are doubtful; see the notes after them.", "values": {"sites": {"Mn": {"Vzz_1e21_V_per_m2": null}, "Pt1": {"Vzz_1e21_V_per_m2": -8.16, "asymmetry": 0.0, "Vzz_axis": "along c"}, "Pt2": {"Vzz_1e21_V_per_m2": 9.93, "asymmetry": 0.75, "Vzz_axis": "along c"}, "Zn": {"Vzz_1e21_V_per_m2": -1.86, "asymmetry": 0.0, "isotope": "67Zn", "quadrupole_coupling_size_MHz": 5.5, "highest_NQR_line_MHz": 1.65}}}, "structure": {"cell": {"a": 3.988, "c": 14.707}, "sites": [["Mn", "2a", 0, 0, 0], ["Pt", "2b", 0, 0, 0.5], ["Pt", "8g", 0, 0.5, 0.132], ["Zn", "4e", 0, 0, 0.2498]], "relaxed_in": "r²SCAN", "starting_structure": "a calculated one from the Alexandria database"}, "ground_state": {"method": "r²SCAN", "program": "dft", "energy_above_hull_meV_per_atom": 32, "magnetic_order": "antiferromagnetic"}, "notes_on_the_results": {"notes": ["In 10²¹ V/m², Vzz comes out as −0.08 (asymmetry 0.00) at Mn. That isn't given as a value, since it changes much with the k-points.", "By Löwdin's projections in the DFT code, Pt1's d orbitals hold 9.10 electrons, and dxy + dx²−y² − (dxz + dyz)/2 − dz² is +0.05, with z along the axis of Vzz; Pt2's d orbitals hold 9.20 electrons, and dxy + dx²−y² − (dxz + dyz)/2 − dz² is −0.08, with z along the axis of Vzz. These counts move charge from anions to cations, so they compare only between sites with like neighbours, and to about 0.03 electron. A positive imbalance makes Vzz more positive, but uneven p orbitals, which aren't counted, often outweigh it.", "The gradient at Pt1 and Pt2 is what is left of large parts that cancel.", "At Zn, a coarser mesh of k-points may change the gradient by up to a quarter, or by 0.04 × 10²¹ V/m² where it is small.", "We haven't compared a gradient at Pt1 and Pt2 with measurement, so the known error doesn't cover it."]}, "run_times": {"this_property": ["r²SCAN single point with electric field gradients (16 atoms, 726 k-points, spin-polarised): 99 s on 16 vCPUs (Intel Xeon).", "r²SCAN single point with electric field gradients on a coarser k-mesh as a check (16 atoms, 392 k-points, spin-polarised): 92 s on 4 vCPUs (Intel Xeon).", "r²SCAN single point (16 atoms, 392 k-points, spin-polarised): 28 s on 16 vCPUs (AMD EPYC).", "Together these used 40 vCPU-minutes."]}}